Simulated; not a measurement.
{"formula": "SrAmTiO4", "space_group": "I4mm", "property": "a calculation that gave no result", "of": {"calculation": "an absorption spectrum", "settings": {"gap": "HSE06", "wavelength": 589, "thickness": 500}}, "method": {"name": "an absorption spectrum, for the crystal as relaxed in r²SCAN+U (U = 1.4 eV on Ti)", "program": "dft"}, "notes": ["The remaining notes are on the crystal's structure and ground state.", "Nearly all the compounds of Am from which the hull is built are copies of like elements' compounds, so a missing competing phase is likelier than usual.", "A partly filled 5f shell has several states in r²SCAN, and a calculation can end in one that is up to 0.1 eV per atom above the lowest, with another gap and another ranking of the magnetic orders. In our tests against measurement, r²SCAN bound trivalent americium too weakly, by about 0.8 eV for each Am atom, and tetravalent by 0.4. So it can make americium divalent where it really isn't.", "The ground state's moments on americium are the spins alone, without the orbital moments that spin–orbit coupling brings. In trivalent americium, the usual kind, the orbital moment cancels the spin, so americium may really have no moment.", "r²SCAN puts the filled 5f levels of americium too high and the empty ones too low, so the real gap may be much wider than r²SCAN's, as it was by 1.5 to 2 eV in our tests of three dioxides.", "With spin–orbit coupling a gap in r²SCAN+U is usually too narrow, so it needn't be nearer the real one than the gap without.", "r²SCAN+U can choose the wrong magnetic order, or give one to a crystal that really has none."], "structure": {"cell": {"a": 3.901, "c": 12.436}, "sites": [["Sr", "2a", 0, 0, 0], ["Am", "2a", 0, 0, 0.2885], ["Ti", "2a", 0, 0, 0.6462], ["O", "2a", 0, 0, 0.4852], ["O", "2a", 0, 0, 0.8069], ["O", "4b", 0, 0.5, 0.1489]], "relaxed_in": "r²SCAN+U (U = 1.4 eV on Ti)", "starting_structure": "a guess, made by putting other elements into another crystal's structure, with its cell estimated from like compounds, by learned potentials and a fit to DFT's volumes"}, "ground_state": {"method": "r²SCAN+U", "program": "dft", "energy_above_hull_meV_per_atom": 9, "magnetic_order": "antiferromagnetic"}, "notes_on_the_results": {"notes": ["It stopped with an error."]}, "run_times": {"this_calculation": ["HSE06 single point with band energies, 2 runs (14 atoms, 36 k-points, bands at 4 k-points, spin-polarised): 96 s to 3.5 min each on 16 vCPUs.", "PBEsol+U single point (14 atoms, 3×3×3 k-mesh, spin-polarised): 21 s on 4 vCPUs (Intel Xeon).", "HSE06 single point (14 atoms, 36 k-points, spin-polarised): 96 s on 16 vCPUs (Intel Xeon).", "r²SCAN+U single point with independent-particle optics (14 atoms, 512 k-points, 1 k-point for the optics, 61 empty bands, spin-polarised): 4.6 min on 16 vCPUs (Intel Xeon).", "The DFT code, check of an input that wasn't run, unfinished: 1 s on 16 vCPUs (Intel Xeon).", "Together these used 3.0 vCPU-hours."]}}